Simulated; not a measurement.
{"formula": "MgCdSe2", "space_group": "R3m", "property": "phonon spectrum", "method": {"name": "harmonic phonons by finite displacements in r²SCAN+rVV10", "program": "The DFT code for the forces and phonopy 4.13 for the interpolation, with our own scripts for the force constants and sums", "known_error": "In our tests of r²SCAN on insulators without moments, the highest optical frequency at Γ, without any longitudinal shift, was typically 1.3% from the measured one (91 crystals) and the entropy at 298 K 1.2% (62), with nine in ten within about 6 and 4%, but one soft polar mode was 30% too low."}, "notes": ["The force constants are from frozen waves at 8 distinct wavevectors, on a superlattice that is at least 16 Å across.", "The LO–TO splitting is from Born charges and ε∞ found by perturbation theory with r²SCAN.", "The optical frequencies at Γ are without the shift of the longitudinal modes.", "The sums over the modes are given whether or not the crystal survives to each temperature, and leave out anharmonicity and thermal expansion.", "An instability between the calculated wavevectors could be missed, as could a weak one to a uniform strain.", "The Debye temperature is that of a Debye spectrum with the same mean frequency, and can lie far from the usual one, which rests on the sound waves.", "The dispersion's lines are in the reciprocal axes of the conventional cell, and run from Γ up to the wave that doubles the primitive cell. A point with * is interpolated, which is least sure for the lowest branches, and can make a real mode imaginary. At ζ = 0 the longitudinal modes have their shift for that direction.", "Wavevectors q are in the reciprocal axes of the conventional cell.", "The remaining notes are on the crystal's structure and ground state.", "The gap in r²SCAN+rVV10 is typically 20 to 30% too narrow, by our tests."], "values": {"has_imaginary_modes": false, "highest_frequency_cm-1": 322, "optical_frequencies_at_gamma_cm-1": [43, 43, 150, 173, 173, 179, 273, 273, 286], "highest_longitudinal_frequency_at_gamma_cm-1": 322, "frequencies_at_zone_boundary_cm-1": {"q = (0, 0, 3/2)": [28, 28, 40, 40, 82, 120, 173, 173, 201, 272, 272, 321], "q = (0, 1/2, 1)": [35, 38, 59, 69, 148, 171, 174, 183, 189, 267, 274, 300], "q = (1/2, 0, 1/2)": [40, 60, 72, 84, 138, 157, 177, 182, 195, 266, 271, 296]}, "dispersion_cm-1": {"(ζ, 0, 0)": {"ζ = 0": [0, 0, 0, 43, 43, 150, 173, 179, 190, 273, 286, 306], "ζ = 3/8*": [38, 49, 68, 77, 130, 161, 170, 181, 196, 267, 273, 299], "ζ = 3/4": [38, 45, 61, 72, 108, 135, 178, 178, 197, 269, 274, 309], "ζ = 9/8*": [23, 41, 50, 56, 76, 130, 175, 177, 196, 271, 280, 312], "ζ = 3/2": [35, 38, 59, 69, 148, 171, 174, 183, 189, 267, 274, 300]}, "(ζ, ζ, 0)": {"ζ = 0": [0, 0, 0, 43, 43, 150, 173, 179, 190, 273, 286, 306], "ζ = 1/6*": [32, 49, 71, 75, 108, 152, 171, 181, 196, 271, 275, 299], "ζ = 1/4": [44, 56, 77, 98, 133, 163, 165, 184, 196, 271, 274, 286], "ζ = 1/3*": [47, 55, 71, 108, 142, 161, 170, 184, 197, 270, 274, 281], "ζ = 1/2": [35, 38, 59, 69, 148, 171, 174, 183, 189, 267, 274, 300]}, "(0, 0, ζ)": {"ζ = 0": [0, 0, 0, 43, 43, 155, 173, 173, 191, 273, 273, 322], "ζ = 3/8*": [7, 7, 27, 43, 43, 150, 173, 173, 193, 273, 273, 322], "ζ = 3/4*": [16, 16, 43, 43, 52, 139, 173, 173, 197, 273, 273, 322], "ζ = 9/8*": [24, 24, 42, 42, 72, 127, 173, 173, 200, 272, 272, 321], "ζ = 3/2": [28, 28, 40, 40, 82, 120, 173, 173, 201, 272, 272, 321]}}, "density_of_states": {"bin_width_cm-1": 20, "percent_of_modes": [0, 5, 14, 11, 4, 2, 5, 7, 13, 14, 0, 0, 0, 16, 5, 4, 0]}, "mean_frequency_cm-1": 158, "mean_frequency_by_element_cm-1": {"Mg": 246, "Cd": 101, "Se": 142}, "debye_temperature_of_the_mean_frequency_K": 303, "widest_gap_cm-1": 65, "branch_groups": [{"branches": 9, "range_cm-1": [0, 201], "kinetic_energy_percent": {"Se": 61, "Cd": 33}}, {"branches": 3, "range_cm-1": [266, 322], "kinetic_energy_percent": {"Mg": 82, "Se": 18}}], "zero_point_energy_meV_per_atom": 29.3, "vibrational_free_energy_meV_per_atom": {"50 K": 28, "100 K": 23, "200 K": -1, "298 K": -34, "600 K": -181, "1000 K": -436}, "vibrational_entropy_J_per_K_mol_atoms": {"50 K": 6.3, "100 K": 15.1, "200 K": 28.5, "298 K": 37.6, "600 K": 54.5, "1000 K": 67.1}, "isochoric_heat_capacity_J_per_K_mol_atoms": {"50 K": 9.0, "100 K": 16.3, "200 K": 21.9, "298 K": 23.5, "600 K": 24.6, "1000 K": 24.8}, "isochoric_specific_heat_at_298_K_J_per_g_K": 0.319, "mean_on_site_force_constant_N_per_m": {"Mg": 95, "Cd": 93, "Se": 116}, "rms_displacement_along_one_axis_at_298_K_Å": {"Mg": 0.132, "Cd": 0.145, "Se": 0.126}, "rms_displacement_along_one_axis_at_0_K_Å": {"Mg": 0.061, "Cd": 0.048, "Se": 0.046}, "rms_displacement_by_axis_at_298_K_Å": {"Mg": {"c": 0.132, "perpendicular to c": 0.132}, "Cd": {"c": 0.142, "perpendicular to c": 0.147}, "Se": {"c": 0.124, "perpendicular to c": 0.127}}}, "structure": {"cell": {"a": 4.256, "c": 20.802}, "sites": [["Mg", "3a", 0, 0, 0], ["Cd", "3a", 0, 0, 0.4979], ["Se", "3a", 0, 0, 0.3709], ["Se", "3a", 0, 0, 0.8768]], "relaxed_in": "r²SCAN+rVV10", "starting_structure": "a calculated one from the Alexandria database"}, "ground_state": {"method": "r²SCAN+rVV10", "program": "dft", "energy_above_hull_meV_per_atom": 15, "magnetic_order": "none"}, "notes_on_the_results": {"notes": ["The zone's boundary is listed only where a wave doubles the cell. The softest mode there has 63% of its kinetic energy on Cd and 37% on Se, and moves the atoms mostly perpendicular to c."]}, "run_times": {"this_property": ["r²SCAN+rVV10 single point, 9 runs (4 atoms, 256 k-points): 15 to 26 s each on 4 vCPUs (AMD EPYC), summing to 3.4 min.", "r²SCAN+rVV10 single point, 49 runs: from 10 s (8 atoms, 128 k-points) to 30 s (16 atoms, 64 k-points) on 16 vCPUs (AMD EPYC), summing to 14 min.", "r²SCAN DFPT permittivity and Born charges with their ground state (4 atoms, 196 k-points, further k-points of its own for the field's response): 46 s on 4 vCPUs (AMD EPYC).", "phonopy, phonon spectrum and thermal properties from given force constants (4 atoms): 3 s on 4 vCPUs (Intel Xeon).", "phonopy, phonon density of states from given force constants (4 atoms): 2 s on 4 vCPUs (Intel Xeon).", "phonopy, phonon dispersion from given force constants (4 atoms): 2 s on 4 vCPUs (Intel Xeon).", "Together these used 4.1 vCPU-hours."]}}